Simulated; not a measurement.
{"series": "MoF5* + SiH3* → MoF4* + SiH3F*, on the clean faces of conductors", "what_changes": "the face", "about": "These values are gathered from the members' own records, and the series may have further members that aren't given here. A pair of members is compared in the methods that have both. The methods disagree on it if two put it in opposite orders, each by more than any stated margin, and it's otherwise too close to tell if one is within that margin. Signs are counted likewise. A percentage is null where the mean size is within the margin. Agreement between methods doesn't show that they're right.", "quantities": [{"quantity": "the reaction's energy, in eV", "methods_and_checks": ["Plane-wave PAW DFT. rev-vdW-DF2 made the structures and vibrations, from starts that learned potentials proposed, and r²SCAN+rVV10, optB88-vdW and RPBE are single points on those structures. optB88-vdW is close kin to rev-vdW-DF2, so their agreement shows little, and RPBE has no dispersion, so it binds large fragments too weakly. A star marks what is adsorbed. Each fragment is alone in its cell on a clean face, where a film that grows is crowded and rough. Energies are electronic, with no zero-point energy unless they say so. Against 9 binding energies of H, O and small molecules on Ru, Rh and Ir, derived from measurements, the mean absolute error was 0.33 eV (29% of the mean size) in rev-vdW-DF2, 0.49 (43%) in r²SCAN+rVV10, 0.33 (29%) in optB88-vdW and 0.29 (25%) in RPBE. In rev-vdW-DF2, all of them were too strong. RPBE's error is mostly that of NH₃ and two alkanes, which it binds too weakly or not at all. In rev-vdW-DF2, 7 differences between them of over 0.2 eV (0.61 on average) were 25% off, and 100% had the right sign. So rev-vdW-DF2 missed our pass mark (0.2 eV and 25%, with differences under 50% off and 85% right in sign). Trends between faces are barely tested. No measured case had a halogen, a precursor or a large ligand, or was on Mo or a compound. In all 26 whole reactions that were checked against tabulated enthalpies (of metal halides, carbonyls and RuO₄), all four methods put the way from the gaseous precursor to the film too far uphill, by a mean 1.6 to 1.9 eV a molecule (47% to 57% of the mean size). Their spread doesn't show this error, and how it's shared among the steps is unknown."], "members": [{"member": "Mo(110)", "rev-vdW-DF2": -0.82, "r²SCAN+rVV10": -0.77, "optB88-vdW": -0.77}, {"member": "Mo₃Si(110)", "note": "MoF4* is 0.25 eV higher in rev-vdW-DF2 in the lowest pose found with no bond past the usual limit.", "rev-vdW-DF2": -1.02, "r²SCAN+rVV10": -0.91, "optB88-vdW": -1.05, "RPBE": -1.26}, {"member": "Mo₅Si₃(110)", "rev-vdW-DF2": -0.04, "r²SCAN+rVV10": 0.01, "optB88-vdW": 0.02, "RPBE": -0.22}, {"member": "hexagonal MoSi₂(10-11)", "note": "SiH3F* is taken as it lands from the gas, with no full bond from its Si to the slab. A form with one may be much lower, and may be the one in which it lands on another face. MoF5* moves an atom of the slab by 1.09 Å, so it doesn't simply lie on the face as that was cut. MoF4* moves an atom of the slab by 0.98 Å, so it doesn't simply lie on the face as that was cut.", "rev-vdW-DF2": 0.07, "r²SCAN+rVV10": 0.49, "optB88-vdW": -0.02, "RPBE": -0.2}, {"member": "tetragonal MoSi₂(110)", "rev-vdW-DF2": -0.98, "r²SCAN+rVV10": -1.11, "optB88-vdW": -0.92, "RPBE": -0.97}, {"member": "tetragonal MoSi₂(112)", "note": "SiH3F* is taken as it lands from the gas, with no full bond from its Si to the slab. A form with one may be much lower, and may be the one in which it lands on another face.", "rev-vdW-DF2": 0.16, "r²SCAN+rVV10": 0.3, "optB88-vdW": 0.18, "RPBE": 0.08}]}, {"quantity": "the barrier, as the rise from the reactants to the highest of them, the top and the products, in eV"}]}